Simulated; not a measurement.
{"formula": "BiCoSnO5", "space_group": "C2/c", "property": "effective masses", "method": {"name": "r²SCAN+U without spin–orbit coupling or phonons, as the bare bands' conductivity masses, averaged over each edge's carriers at 300 K", "program": "The DFT code and BoltzTraP2 26.3.1"}, "notes": ["A carrier's mass is the harmonic mean over directions.", "The distance to the next band is the least at one k-point, among the states within 0.1 eV of the edge.", "The masses are averaged over magnetic domains.", "Spin–orbit coupling on its heavy atoms can change the masses markedly.", "The moments are held in their order, which a real crystal may have lost at 300 K. Another order, even of nearly the same energy, can halve or double a heavy mass.", "These masses can depend strongly on the U, and with the same U two codes differed by a quarter in one of our tests. Real carriers in such a crystal may hop as small polarons, which are left out.", "The remaining notes are on the crystal's structure and ground state.", "In our tests on oxides, the gap in r²SCAN with a U missed measured ones by 0.5 eV on average, and was about as often too wide as too narrow.", "r²SCAN+U can choose the wrong magnetic order, or give one to a crystal that really has none."], "caution": "Some of these results are doubtful; see the notes after them.", "structure": {"cell": {"a": 6.702, "b": 9.389, "c": 7.379, "beta": 113.16}, "sites": [["Bi", "4e", 0, 0.3247, 0.25], ["Co", "4e", 0, 0.6745, 0.25], ["Sn", "4a", 0, 0, 0], ["O", "4e", 0, 0.0862, 0.25], ["O", "8f", 0.1069, 0.2059, 0.6051], ["O", "8f", 0.1794, 0.4519, 0.931]], "relaxed_in": "r²SCAN+U (U = 2.3 eV on Co)", "starting_structure": "a calculated one from the Alexandria database"}, "values": {"electron_mass_mₑ": 8.6, "electron_masses_by_direction_mₑ": {"along b": 4.5, "at 15° from c": 9.2, "at 15° from the normal to the bc plane": 48}, "electron_density_of_states_mass_mₑ": 10, "effective_density_of_conduction_states_at_300_K_per_cm3": 8.2e+20, "distance_to_the_next_conduction_band_of_its_spin_eV": 0.01, "hole_mass_mₑ": 4.1, "hole_masses_by_direction_mₑ": {"at 10° from a": 1.9, "along b": 8.0, "at 10° from the normal to the ab plane": 15}, "hole_density_of_states_mass_mₑ": 5.2, "effective_density_of_valence_states_at_300_K_per_cm3": 3e+20, "distance_to_the_next_valence_band_of_its_spin_eV": 0.0}, "ground_state": {"method": "r²SCAN+U", "program": "dft", "energy_above_hull_meV_per_atom": 133, "magnetic_order": "antiferromagnetic"}, "notes_on_the_results": {"notes": ["HSE06 puts a band edge in another valley, so the masses may differ from these.", "The gap of these bands, 1.48 eV, is well under HSE06's, 2.72, but HSE06 can overstate the gaps of such compounds, so either may be the nearer.", "The magnetic cell is twice as large as the crystal's primitive cell. That folds the bands, so the next band can be the same one, brought from another wavevector."], "on_the_method": {"known_error": "We have no test on magnets or on bands as narrow as its electrons' and holes', whose masses depend strongly on the functional and the U, and whose real carriers often hop as small polarons."}}, "run_times": {"this_property": ["r²SCAN+U single point with band energies, 6 runs (32 atoms, 96 k-points, spin-polarised): from 36 s (bands at 1 k-point) to 2.5 min (bands at 320 k-points) on 16 vCPUs (AMD EPYC), summing to 11 min.", "BoltzTraP2, band interpolation and Boltzmann transport (32 atoms, 14 bands, 585 irreducible k-points): 9 s on 4 vCPUs (Intel Xeon).", "Together these used 2.8 vCPU-hours."]}}